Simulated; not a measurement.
{"formula": "Sr5Ag5Zn2", "space_group": "C2/m", "property": "electric field gradients and quadrupole couplings", "method": {"name": "r²SCAN", "program": "dft", "known_error": "In our tests on 74 crystals, 83 quadrupole couplings of various elements lay typically 10% from the measured ones, and within 25% four times in five, though small ones can be far off."}, "notes": ["The gradients are for atoms at rest. Vzz is the tensor's principal value of largest size. A coupling is the size of eQVzz/h, for the isotope's tabulated quadrupole moment Q (Stone, IAEA, INDC(NDS)-0833, 2021). A site's number counts its element's sites in the structure's order."], "caution": "Some of these results are doubtful; see the notes after them.", "values": {"sites": {"Sr1": {"Vzz_1e21_V_per_m2": 2.18, "asymmetry": 0.57, "isotope": "87Sr", "quadrupole_coupling_size_MHz": 16.1, "highest_NQR_line_MHz": 2.61}, "Sr2": {"Vzz_1e21_V_per_m2": 3.17, "asymmetry": 0.08, "isotope": "87Sr", "quadrupole_coupling_size_MHz": 23.4, "highest_NQR_line_MHz": 3.9}, "Sr3": {"Vzz_1e21_V_per_m2": 2.65, "asymmetry": 0.86, "isotope": "87Sr", "quadrupole_coupling_size_MHz": 19.5, "highest_NQR_line_MHz": 3.05}, "Ag1": {"Vzz_1e21_V_per_m2": -9.33, "asymmetry": 0.12}, "Ag2": {"Vzz_1e21_V_per_m2": 7.62, "asymmetry": 0.39}, "Ag3": {"Vzz_1e21_V_per_m2": -5.73, "asymmetry": 0.09}, "Zn": {"Vzz_1e21_V_per_m2": 4.81, "asymmetry": 0.13, "Vzz_axis": "at 87° to its shortest bond (to Ag)", "isotope": "67Zn", "quadrupole_coupling_size_MHz": 14.2, "highest_NQR_line_MHz": 4.24}}}, "structure": {"cell": {"a": 16.442, "b": 4.449, "c": 12.515, "beta": 130.99}, "sites": [["Sr", "2a", 0, 0, 0], ["Sr", "4i", 0.106, 0, 0.4168], ["Sr", "4i", 0.2009, 0, 0.8254], ["Ag", "2d", 0, 0.5, 0.5], ["Ag", "4i", 0.2628, 0, 0.3305], ["Ag", "4i", 0.4466, 0, 0.1555], ["Zn", "4i", 0.3507, 0, 0.7381]], "relaxed_in": "r²SCAN", "starting_structure": "a calculated one from the Alexandria database"}, "ground_state": {"method": "r²SCAN", "program": "dft", "energy_above_hull_meV_per_atom": 47, "magnetic_order": "none"}, "notes_on_the_results": {"notes": ["At Sr1, Sr2, Sr3, Ag1, Ag2 and Ag3, a coarser mesh of k-points may change the gradient by up to a quarter, or by 0.04 × 10²¹ V/m² where it is small.", "Where the asymmetry is near 1, Vzz's sign and axis say little."]}, "run_times": {"this_property": ["r²SCAN single point with electric field gradients, 2 runs (12 atoms): 20 s (300 k-points) and 37 s (540 k-points) on 16 vCPUs."]}}